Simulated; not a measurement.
{"formula": "C13H15ClMoO3", "space_group": "P-1", "property": "Bader charges", "method": {"name": "r²SCAN+rVV10, with Bader's analysis of the density", "program": "our DFT code", "known_error": "In our tests on over 100 crystals, our DFT code's and VASP's mean charges of an element differed by 0.01 e in the median, and by about 0.3 e at most, in perchlorates, where our DFT code's match a calculation with all the electrons."}, "notes": ["Sites are numbered by element in the order of the structure's list, and are given only where an element's atoms differ by 0.05 e or more.", "A Bader charge is not an oxidation state: in a salt it's usually smaller, and in an alloy it also counts how the atoms share the space.", "Our own script averages the atoms' charges, and gives any maximum of the density on a bond between two like atoms of a non-metal or metalloid to those atoms.", "The remaining notes are on the crystal's structure and ground state.", "In a crystal of molecules, the gap in r²SCAN+rVV10 was typically 35 to 45% narrower than by G₀W₀ in our tests."], "structure": {"cell": {"a": 6.666, "b": 8.034, "c": 14.298, "alpha": 101, "beta": 93.98, "gamma": 114.25}, "sites": [["Mo", "2i", 0.0705, 0.0572, 0.2622], ["H", "2i", -0.0031, 0.606, 0.1196], ["H", "2i", 0.0374, 0.7409, 0.032], ["H", "2i", 0.1236, 0.6092, 0.2711], ["H", "2i", 0.2168, 0.7626, 0.3878], ["H", "2i", 0.2355, 0.6604, 0.0645], ["H", "2i", 0.23, 0.0273, 0.0062], ["H", "2i", 0.2628, 0.5556, 0.7601], ["H", "2i", 0.3341, 0.2657, 0.0711], ["H", "2i", 0.3249, 0.8581, 0.5649], ["H", "2i", 0.4083, 0.7185, 0.3206], ["H", "2i", 0.412, 0.0929, 0.47], ["H", "2i", 0.3833, 0.5155, 0.6568], ["H", "2i", 0.4232, 0.6839, 0.5492], ["H", "2i", 0.5201, 0.1639, 0.0459], ["H", "2i", 0.4874, 0.4716, 0.2279], ["C", "2i", 0.0621, 0.0757, 0.6396], ["C", "2i", 0.0717, 0.2674, 0.3633], ["C", "2i", 0.121, 0.7159, 0.0924], ["C", "2i", 0.2283, 0.1323, 0.8107], ["C", "2i", 0.2447, 0.892, 0.1702], ["C", "2i", 0.2563, 0.7398, 0.3151], ["C", "2i", 0.2944, 0.9022, 0.2711], ["C", "2i", 0.3441, 0.0786, 0.1578], ["C", "2i", 0.3548, 0.1364, 0.065], ["C", "2i", 0.4233, 0.0965, 0.3206], ["C", "2i", 0.4208, 0.5866, 0.7331], ["C", "2i", 0.4495, 0.2063, 0.2509], ["C", "2i", 0.4742, 0.8342, 0.5753], ["O", "2i", 0.0865, 0.392, 0.4228], ["O", "2i", 0.1443, 0.1557, 0.5831], ["O", "2i", 0.3897, 0.2523, 0.8562], ["Cl", "2i", 0.0206, 0.7503, 0.8388]], "relaxed_in": "r²SCAN+rVV10", "starting_structure": "a measured one from the Crystallography Open Database"}, "values": {"mean_charges_e": {"Mo": 1.51, "H": 0.04, "C": 0.16, "O": -1.19, "Cl": -0.62}, "charges_of_unlike_sites_e": {"C1": 0.87, "C2": 0.92, "C3": -0.01, "C4": 0.91, "C5": -0.12, "C6": 0.0, "C7": -0.14, "C8": -0.11, "C9": -0.02, "C10": -0.13, "C11": -0.01, "C12": -0.13, "C13": 0.01}, "mean_basin_volumes_Å3": {"Mo": 12.9, "H": 6.6, "C": 9.6, "O": 19.8, "Cl": 30.6}}, "ground_state": {"method": "r²SCAN+rVV10", "program": "our DFT code", "energy_above_hull_meV_per_atom": 171, "magnetic_order": "none"}, "notes_on_the_results": {"notes": ["The basins leave out 3% of the cell, where the density is under 0.001 electrons per bohr³.", "The remaining notes are on the crystal's structure and ground state.", "Its volume ends 5% smaller than in the measured structure from which it began. The calculation leaves out thermal and zero-point expansion."]}, "run_times": {"this_property": ["Our DFT code, r²SCAN+rVV10 single point with Bader charges (66 atoms, 72 k-points): 70 s on 16 vCPUs (Intel Xeon)."]}}